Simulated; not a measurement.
{"fragment": "CH3O", "formula": "CH3O", "covered_by": "CH2CHCHCH2*, 2 in the cell, or 2.0 a nm²", "face": "Ru(0001)", "about": "Part of a network of reactions for the thermal atomic layer deposition of Ru on itself. The slab was cut from the crystal at rev-vdW-DF2's lattice (a = 2.711, c = 4.276 Å), and is 6.4 Å thick, with its lowest 50% of atoms held. In rev-vdW-DF2's tests of this slab with Cl, CO and an adatom, a finer k-mesh than the energies' moved an energy of adsorption by up to 0.01 eV (0.5%), a wider cell (where the site was the same) by 0.01 eV (0.6%), and more held layers by 0.07 eV (3.3%), where the percentages are of those energies' mean size.", "method": "Plane-wave PAW DFT in our DFT code. rev-vdW-DF2 made the structures and vibrations, from starts that learned potentials proposed, and r²SCAN+rVV10, optB88-vdW and RPBE are single points on those structures. optB88-vdW is close kin to rev-vdW-DF2, so their agreement shows little. RPBE has no dispersion, so it binds large fragments too weakly, to the slab and to each other. A star marks what is adsorbed. Energies are electronic, with no zero-point energy unless they say so. PET-MAD ran with D3 dispersion. The slab is Ru64, with its lowest 32 atoms held, in a cell of 1.02 nm² by 22.5 Å, with a dipole correction. Its k-mesh is 2×2 shifted for structures and 3×3 shifted for energies, which are extrapolated from a Gaussian smearing of 0.2 eV. Each energy had a search for lower electronic states. rev-vdW-DF2's also tested for a magnet, and the other methods have spin only where it found one. In a bond or a structure the slab's atoms are marked (s) and the layer's (l), and z is from the slab's highest atom under the layer alone. Atoms count as bonded within 1.22 times the sum of their covalent radii plus 0.1 Å, and hollows of different stacking aren't told apart. Wavenumbers are with the slab held still, so by the reduced mass the stretch of a bond to one of its atoms is too low, by up to about half where that atom is much the lighter. The layer is held still too, so the stretch of a heavy atom's bond to one of its light atoms can be several times too low. The layer's copies are spectators, and whatever the equation names is added to them. Every structure has that same count, which stay whole on the slab but are arranged anew, and its energy is taken against the layer alone, as its own search arranged it, which needn't be the lowest way. What is added can squeeze the spectators into the rest of a small cell, which can cost more than on a wide face at this coverage. Only a metal atom that is added, bare or in a complex, may bond to spectators, and not if one of its ligands is their like. Any other bond to one counts as another species, and so as another step. Whether such a layer would form, or last at a process's temperature, isn't tested here.", "the_layer_alone_in_rev-vdW-DF2": {"copies_by_their_bonds": {"C to 1 Ru (×2); C to 2 Ru; C to 3 Ru": 2}}, "known_errors": ["Against 9 binding energies of H, O and small molecules on Ru, Rh and Ir, derived from measurements, the mean absolute error was 0.33 eV (29% of the mean size) in rev-vdW-DF2, 0.49 (43%) in r²SCAN+rVV10, 0.33 (29%) in optB88-vdW and 0.29 (25%) in RPBE. In rev-vdW-DF2, all of them were too strong. RPBE's error is mostly that of NH₃ and two alkanes, which it binds too weakly or not at all. In rev-vdW-DF2, 7 differences between them of over 0.2 eV (0.61 on average) were 25% off, and 100% had the right sign. So rev-vdW-DF2 missed our pass mark (0.2 eV and 25%, with differences under 50% off and 85% right in sign). Trends between faces are barely tested. No measured case had a halogen, a precursor or a large ligand, or was on Mo or a compound.", "That check is of clean faces. Among spectators only two values were checked, water's binding among O on Ru and CO's barrier to burning among O on Rh (with 0.44 of a layer, against the measured 0.5), and the mean absolute error was 0.18 eV (20% of the mean size) in rev-vdW-DF2, 0.33 (37%) in r²SCAN+rVV10, 0.18 (21%) in optB88-vdW and 0.27 (30%) in RPBE. These are too few for a pass.", "A lower arrangement may exist. A fragment that is no step's reactant has seldom had such a start.", "Of 161 random states and tops on covered faces, a search twice as long from another seed found one lower by over 0.1 eV for 29 (18%), by 1.12 eV at most, and only a higher one for 25. It found one for 1 of the 2 that had none.", "In 14 random cases with no spin in the narrower cells, VASP's r²SCAN+rVV10 gave the saddles' heights over their two ends within 0.008 eV of this program's on average (1.0% of their mean size), and 0.04 eV at worst."], "search": "The learned potential PET-MAD relaxed 72 starts, and then 32 changes to the lowest. Some were set aside, as a spectator broke up (8 starts); it broke up (2 starts). Another learned potential relaxed the lowest again. DFT relaxed 5 of the proposed structures.", "reaction": "CH4(g) + H2O(g) → CH3O* + 1.5 H2(g)", "its_energy_eV": {"covered": {"rev-vdW-DF2": 0.56, "r²SCAN+rVV10": 0.59, "optB88-vdW": 0.4, "RPBE": 1.37, "range": "0.97 eV, 133% of their mean size (0.19 eV without RPBE)", "signs": "agree"}, "clean": {"rev-vdW-DF2": 0.34, "r²SCAN+rVV10": 0.32, "optB88-vdW": 0.28, "RPBE": 1.18}}, "rise_from_the_clean_face_eV": {"rev-vdW-DF2": 0.22, "r²SCAN+rVV10": 0.27, "optB88-vdW": 0.12, "RPBE": 0.19, "range": "0.15 eV, 75% of their mean size (0.15 eV without RPBE)", "signs": "agree"}, "in_rev-vdW-DF2": {"bonded": "O to 3 Ru", "bonded_on_the_clean_face": "O to 3 Ru", "bonds_to_the_slab_Å": {"O5–Ru(s)": [2.19, 2.2, 2.2]}, "own_bonds_Å": {"C1–H2": 1.1, "C1–H3": 1.1, "C1–H4": 1.1, "C1–O5": 1.42}, "bader_charge_e": -0.52, "bader_charges_e": {"C1": 0.51, "H2": 0.01, "H3": 0.01, "H4": 0.0, "O5": -1.06}, "work_function_eV": {"the_layer_alone": 3.98, "with_it": 3.69}, "wavenumbers_cm-1": "80 106 157 268 282 293 1012 1120 1122 1401 1425 1427 2890 2953 2965", "to_the_nearest_spectators_Å": ["H4–H(l) 2.41", "H2–H(l) 2.50"], "structure_Å": "C1 0.00 0.00 2.93; H2 0.01 1.04 3.30; H3 0.91 -0.52 3.28; H4 -0.89 -0.52 3.33; O5 -0.04 0.00 1.51; Ru(s) 1.29 0.76 -0.06; Ru(s) -1.34 0.79 -0.07; Ru(s) -0.02 -1.52 -0.06; H(l) -2.99 -0.88 2.21; H(l) 1.68 2.73 2.53"}, "run_times": ["a search for a fragment's layers with the learned potential PET-MAD (124 atoms): 1,649 s on 16 vCPUs (AMD EPYC).", "anneals by molecular dynamics, and relaxations with a learned potential, and not DFT (84 atoms): 85 s on one shared H100.", "relaxations with a learned potential, and not DFT, 2 runs (84 to 89 atoms): 1 s each on one shared H100.", "rev-vdW-DF2 relaxation of a slab in our DFT code, 9 runs (84 to 89 atoms): 66 to 212 s each on 16 vCPUs (AMD EPYC, Intel Xeon).", "rev-vdW-DF2 single point on a slab in our DFT code, with a search for lower electronic states, 4 runs (84 to 89 atoms): 41 to 842 s each on 16 vCPUs (AMD EPYC, Intel Xeon).", "a search for a fragment's poses with the learned potential PET-MAD (69 atoms): 95 s on 16 vCPUs (AMD EPYC).", "a search for a fragment's poses among spectators with the learned potential PET-MAD (89 atoms): 359 s on 16 vCPUs (AMD EPYC).", "r²SCAN+rVV10 single point on a slab in our DFT code, with a search for lower electronic states, 2 runs (84 to 89 atoms): 151 to 284 s each on 16 vCPUs (AMD EPYC, Intel Xeon).", "optB88-vdW single point on a slab in our DFT code, with a search for lower electronic states, 2 runs (84 to 89 atoms): 76 to 172 s each on 16 vCPUs (AMD EPYC, Intel Xeon).", "RPBE single point on a slab in our DFT code, with a search for lower electronic states, 2 runs (84 to 89 atoms): 71 to 143 s each on 16 vCPUs (Intel Xeon).", "rev-vdW-DF2 force constants of an adsorbate by finite differences in our DFT code (89 atoms): 350 s on 16 vCPUs (AMD EPYC)."]}